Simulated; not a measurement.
{"formula": "Ba3Al2Ge3", "space_group": "Cmcm", "property": "orbital make-up of the electronic states", "method": {"name": "r²SCAN, with Löwdin's projections of the states", "program": "our DFT code", "known_error": "In our tests on 61 crystals, our DFT code and VASP agreed within 0.05 eV on a centre and 1 point on a share nine times in ten, but another choice of orbitals often changes a share by 10 to 60% of itself, and typically moves a centre by 0.1 eV, or by 0.3 for an early metal's d and 0.7 for a metal's p."}, "notes": ["Our DFT code projects the states on free atoms' orbitals, made orthogonal by Löwdin's method, and our own script averages over energy, so counts and shares are approximate.", "A shell's centre is the mean energy of the middle 80% of its filled states, over all its element's atoms, and its marks are the means around their 10% and 90% points. Its count includes its share of the bonds, so a formally empty shell has one too.", "Energies are from the Fermi level, and states are counted down to −17 eV. A shell may have gaps between its marks, so its centre is a mean and needn't be a level. Weight in a distant band can pull a mark far out, and the centre too.", "Densities of states are of both spins, and are converged to about 5%, except beside narrow peaks and in dips. Those at the Fermi level are averaged over about 0.1 eV, so beside a steep edge they take in its tail.", "The rest of the states lies in shells that aren't named, such as most elements' outer s, or in no orbital, as between the atoms. Most metals' empty p shells aren't projected on, so their neighbours' counts and shares take in part of that weight.", "The empty d shell of Ba is projected on for the shares, and not for the counts.", "The d shell of Ba is wide enough to take in part of the neighbours' states, so its weight at the Fermi level can be too high.", "These states are calculated without spin–orbit coupling, which would split Ba 5p."], "values": {"filled_shells": {"Ba 5p": {"electrons_per_atom": 5.9, "centre_eV": -14.08, "lower_mark_eV": -14.4, "upper_mark_eV": -13.4}, "Al 3p": {"electrons_per_atom": 2.2, "centre_eV": -3.78, "lower_mark_eV": -10.0, "upper_mark_eV": -1.2}, "Ge 4s": {"electrons_per_atom": 1.5, "centre_eV": -8.16, "lower_mark_eV": -9.8, "upper_mark_eV": -4.1}, "Ge 4p": {"electrons_per_atom": 3.6, "centre_eV": -2.13, "lower_mark_eV": -5.4, "upper_mark_eV": -0.7}}, "states_at_the_fermi_level_per_eV_per_atom": 0.18, "mean_states_per_eV_per_atom_in_ranges_from_the_fermi_level": {"−1.5 to 0 eV": 0.47, "−0.3 to 0 eV": 0.19, "0 to 0.3 eV": 0.26, "0 to 1.5 eV": 0.48}, "shares_at_the_fermi_level_percent": {"Ba 5d": 41, "Ge 4p": 36, "Al 3p": 8, "Ge 4s": 2, "the rest": 13}, "states_at_the_fermi_level_per_eV_per_atom_of_its_element": {"Ba 5d": 0.2, "Al 3p": 0.059, "Ge 4s": 0.012, "Ge 4p": 0.17}}, "structure": {"cell": {"a": 4.617, "b": 13.083, "c": 15.368}, "sites": [["Ba", "4c", 0, 0.1463, 0.25], ["Ba", "8f", 0, 0.4281, 0.1038], ["Al", "8f", 0, 0.265, 0.5944], ["Ge", "4c", 0, 0.8321, 0.25], ["Ge", "8f", 0, 0.154, 0.0451]], "relaxed_in": "r²SCAN", "starting_structure": "a calculated one from the Alexandria database"}, "ground_state": {"method": "r²SCAN", "program": "our DFT code", "energy_above_hull_meV_per_atom": 22, "magnetic_order": "none"}, "notes_on_the_results": {"notes": ["Within 1.5 eV of the Fermi level the density of states, per eV and atom and averaged over about 0.1 eV, is highest (0.96) at the lower end of that range. Within 1.5 eV of the Fermi level it is lowest (0.16) at −0.10 eV."]}, "run_times": {"this_property": ["Our DFT code, r²SCAN single point with density of states, 2 runs (16 atoms, 192 k-points, 1,125-point k-mesh for the density of states): 72 to 76 s each on 16 vCPUs (AMD EPYC).", "Of these, the runs added for the analysis of the shells (methods run: r²SCAN) used 20 vCPU-minutes.", "Of these, the runs added for the analysis of the Fermi level (methods run: r²SCAN) used 19 vCPU-minutes.", "A calculation may also rest on runs that weren't added for it."]}}